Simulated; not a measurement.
{"formula": "CsBiUO6", "space_group": "Imma", "property": "spin–orbit splittings at the band edges", "method": {"name": "r²SCAN with spin–orbit coupling", "program": "dft", "known_error": "In our tests on 11 semiconductors with no atom heavier than tellurium, r²SCAN's split-off energies were typically 5% under the measured ones (in Carrier and Wei, arXiv:cond-mat/0403409), while its gaps are usually too narrow, and its spin splittings have had only one test against measurement (Sakano et al., arXiv:1205.3005)."}, "notes": ["The bands, and so the gap, were made self-consistent with spin–orbit coupling, with no atom moved.", "The crystal has an inversion, which with time reversal keeps every level twofold, so no band's spins are split.", "Coordinates of k are in the reciprocal axes of the conventional cell.", "The remaining notes are on the crystal's structure and ground state.", "Where empty 5f levels set the gap, that in r²SCAN can be far narrower than a hybrid functional's, and we haven't tested it against measurement.", "With spin–orbit coupling a gap in r²SCAN is usually too narrow, so it needn't be nearer the real one than the gap without."], "structure": {"cell": {"a": 7.607, "b": 7.987, "c": 11.097}, "sites": [["Cs", "4e", 0, 0.25, 0.615], ["Bi", "4c", 0.25, 0.25, 0.25], ["U", "4a", 0, 0, 0], ["O", "4e", 0, 0.25, 0.3267], ["O", "4e", 0, 0.25, 0.9398], ["O", "16j", 0.1894, 0.0612, 0.1235]], "relaxed_in": "r²SCAN", "starting_structure": "a calculated one from the Alexandria database"}, "values": {"r²SCAN_gap_without_the_coupling_eV": 1.41, "r²SCAN_gap_with_the_coupling_eV": 1.28, "valence_top_at": "zone-boundary point k = (0, 0, 1)", "conduction_bottom_at": "zone-boundary point k = (0, 0, 1)", "valence_spin_splitting_meV": 0, "valence_spin_splitting_coefficient_α_eV_Å": 0, "conduction_spin_splitting_meV": 0, "conduction_spin_splitting_coefficient_α_eV_Å": 0}, "ground_state": {"method": "r²SCAN", "program": "dft", "energy_above_hull_meV_per_atom": 18, "magnetic_order": "none"}, "notes_on_the_results": {"notes": ["Without the coupling, neither edge is a threefold level that lies clear of the other bands, so no split-off energy is given."]}, "run_times": {"this_property": ["r²SCAN+SOC single point with band energies (18 atoms, 3×3×3 k-mesh, with a search for the band edges over many further k-points): 25 s on 16 vCPUs (Intel Xeon)."]}}